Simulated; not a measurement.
{"formula": "CaRh2GaSn", "space_group": "P4/nmm", "property": "electric field gradients and quadrupole couplings", "method": {"name": "r²SCAN", "program": "dft", "known_error": "In our tests on 74 crystals, 83 quadrupole couplings of various elements lay typically 10% from the measured ones, and within 25% four times in five, though small ones can be far off."}, "notes": ["The gradients are for atoms at rest. Vzz is the tensor's principal value of largest size. A coupling is the size of eQVzz/h, for the isotope's tabulated quadrupole moment Q (Stone, IAEA, INDC(NDS)-0833, 2021). A site's number counts its element's sites in the structure's order.", "Spin–orbit coupling is left out, which can move the gradients at and beside Sn. In our tests it moved some heavy elements' by next to nothing, and Bi's in Bi₂Se₃ by over half."], "structure": {"origin_choice": 2, "cell": {"a": 4.415, "c": 10.062}, "sites": [["Ca", "2c", 0.25, 0.25, 0.2225], ["Rh", "2a", 0.75, 0.25, 0], ["Rh", "2c", 0.25, 0.25, 0.6433], ["Ga", "2c", 0.25, 0.25, 0.8878], ["Sn", "2b", 0.75, 0.25, 0.5]], "relaxed_in": "r²SCAN", "starting_structure": "a calculated one from the Open Quantum Materials Database"}, "values": {"sites": {"Ca": {"Vzz_1e21_V_per_m2": 0.35, "asymmetry": 0.0, "isotope": "43Ca", "quadrupole_coupling_size_MHz": 0.342, "highest_NQR_line_MHz": 0.073}, "Rh1": {"Vzz_1e21_V_per_m2": 5.25, "asymmetry": 0.0}, "Rh2": {"Vzz_1e21_V_per_m2": null}, "Ga": {"Vzz_1e21_V_per_m2": -1.41, "asymmetry": 0.0, "Vzz_axis": "along c (towards a neighbouring Rh)", "isotope": "69Ga", "quadrupole_coupling_size_MHz": 5.84, "highest_NQR_line_MHz": 2.92}, "Sn": {"Vzz_1e21_V_per_m2": -7.53, "asymmetry": 0.0}}}, "ground_state": {"method": "r²SCAN", "program": "dft", "energy_above_hull_meV_per_atom": 47, "magnetic_order": "none"}, "notes_on_the_results": {"notes": ["In 10²¹ V/m², Vzz comes out as −0.37 (asymmetry 0.00) at Rh2. That isn't given as a value, since it changes much with the k-points.", "By Löwdin's projections, Ga's p orbital along the axis of Vzz holds 0.78 electrons, and the two across it 0.75 each on average. These counts move charge from anions to cations, so they compare only between sites with like neighbours, and to about 0.03 electron. In our tests an imbalance of under 0.2 electron followed the gradient poorly.", "At Ca, Rh1 and Sn, a coarser mesh of k-points may change the gradient by up to a quarter, or by 0.04 × 10²¹ V/m² where it is small."]}, "run_times": {"this_property": ["r²SCAN single point with electric field gradients (10 atoms, 2,028 k-points): 14 s on 16 vCPUs (AMD EPYC).", "r²SCAN single point with electric field gradients (10 atoms, 968 k-points): 47 s on 4 vCPUs (Intel Xeon).", "r²SCAN single point (10 atoms, 432 k-points): 43 s on 4 vCPUs (Intel Xeon).", "Together these used 9.7 vCPU-minutes."]}}